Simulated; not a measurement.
{"formula": "EuIBr", "space_group": "Pnma", "property": "effective masses", "method": {"name": "r²SCAN+rVV10 without spin–orbit coupling or phonons, as the bare bands' conductivity masses, averaged over each edge's carriers at 300 K", "program": "The DFT code and BoltzTraP2 26.3.1", "known_error": "We have no test on magnets or on bands as narrow as its holes', whose masses depend strongly on the functional, and whose real carriers often hop as small polarons."}, "notes": ["A carrier's mass is the harmonic mean over directions.", "The distance to the next band is the least at one k-point, among the states within 0.1 eV of the edge.", "A density-of-states mass is that of one band with both spins which would hold as many carriers.", "Spin–orbit coupling on its heavy atoms can change the masses markedly.", "Spin–orbit coupling splits a degenerate valence top, and can make the holes' density-of-states mass lighter.", "The moments are held in their order, which a real crystal may have lost at 300 K. Another order, even of nearly the same energy, can halve or double a heavy mass.", "Values are capped at 50 mₑ. A heavier mass is only rough, and the interpolation's noise can make it far too light.", "r²SCAN+rVV10 puts europium's filled 4f states too high, so the holes here may be theirs where a real crystal's aren't.", "Coordinates of k are in the reciprocal axes of the conventional cell.", "The remaining notes are on the crystal's structure and ground state.", "r²SCAN can make the volume of a compound of divalent Eu 5% too small.", "r²SCAN puts europium's filled 4f states too high, so the real gap may be much wider than r²SCAN's.", "With spin–orbit coupling a gap in r²SCAN+rVV10 is usually too narrow, so it needn't be nearer the real one than the gap without.", "r²SCAN+rVV10 can choose the wrong magnetic order, or give one to a crystal that really has none."], "caution": "Some of these results are doubtful; see the notes after them.", "values": {"electron_mass_mₑ": 0.51, "electron_masses_by_direction_mₑ": {"along b": 0.47, "along a": 0.5, "along c": 0.57}, "electron_density_of_states_mass_mₑ": 0.32, "effective_density_of_conduction_states_at_300_K_per_cm3": 4.5e+18, "conduction_bottom_at": "Γ", "distance_to_the_next_conduction_band_of_its_spin_eV": 0.61, "distance_to_the_conduction_bottom_of_the_other_spin_eV": 0.44, "hole_mass_mₑ": "over 50", "hole_masses_by_direction_mₑ": {"along b": "over 50", "along c": "over 50", "along a": "over 50"}, "hole_density_of_states_mass_mₑ": 43, "effective_density_of_valence_states_at_300_K_per_cm3": 7.1e+21, "valence_top_at": "zone-boundary point k = (0.5, 0, 0)", "distance_to_the_next_valence_band_of_its_spin_eV": 0.0, "distance_to_the_valence_top_of_the_other_spin_eV": 2.43}, "structure": {"cell": {"a": 8.339, "b": 4.743, "c": 9.686}, "sites": [["Eu", "4c", 0.2265, 0.25, 0.1291], ["I", "4c", 0.4734, 0.25, 0.8327], ["Br", "4c", 0.3554, 0.25, 0.4356]], "relaxed_in": "r²SCAN+rVV10", "starting_structure": "a measured one from the Crystallography Open Database"}, "ground_state": {"method": "r²SCAN+rVV10", "program": "dft", "energy_above_hull_meV_per_atom": 0, "magnetic_order": "ferromagnetic"}, "notes_on_the_results": {"notes": ["Holes, whose edge lies at the zone-boundary point k = (0.5, 0, 0): 140 mₑ along b, 250 along c and 400 along a, with a harmonic mean of 220. Their density-of-states mass, that of one band with both spins which would hold as many carriers as all their valleys do, is 43.0 mₑ. Two bands of one spin meet at the edge. The other spin's edge lies about 2.43 eV lower.", "The gap of these bands, 1.06 eV, is well under HSE06's, 3.10, so their edges may be other states than the real ones, or have other shapes.", "The interpolation failed our checks on a uniform k-mesh of 144 points, so these masses are from one of 360, with any finer points near the band edges."]}, "run_times": {"this_property": ["r²SCAN+rVV10 single point with band energies, 14 runs (12 atoms, 112 k-points, spin-polarised): from 15 s (bands at 1 k-point) to 68 s (bands at 320 k-points) on 16 vCPUs (AMD EPYC), summing to 8.7 min.", "BoltzTraP2, band interpolation and Boltzmann transport, 2 runs (12 atoms, 30 bands): 17 s (179 irreducible k-points) and 49 s (415 irreducible k-points) on 4 vCPUs (AMD EPYC).", "Together these used 2.4 vCPU-hours."]}}